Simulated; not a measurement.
{"formula": "As2Te3", "space_group": "C2/m", "property": "a dopant's or impurity's charge states, levels and formation energy", "of": {"defect": "Mo on As's site", "site": ["As", "4i", 0.2951, 0, 0.8586]}, "series": ["Guests on As's site in As2Te3 (C2/m)", "Mo on As's site in different crystals"], "results": {"r²SCAN+rVV10": {"method": {"name": "r²SCAN+rVV10 supercell at one k-point, searched from several starting structures in PBEsol, corrected for its size, and set against HSE06's band edges", "program": "VASP 6.6.1 for the supercells and the alignment of the band edges, and our DFT code for the host's permittivities, gap in HSE06 and competing phases, with our own scripts for the search, the relaxations and the size correction", "known_error": "As it's run here, against 33 measured levels of 4d and 5d metals on a site (21 in Si or Ge), this method was 0.18 eV off on average, or 14% of the gap (35% at worst), and mostly too high, where guessing mid-gap is 26% off. Any that it didn't find in the gap (5) count as at its edge. That passed our mark. For impurities of all sorts it missed our pass mark in Ge, since it lacked over a fifth of the levels and it often mistook the change from one guest to another: 29 levels were 24% of the gap off on average, and mostly too high. The tests of the method as it's run here weren't blind: the calculation, and our rules for which values count, were refined after results on those cases had been seen, though nothing was fitted to them. Formation energies were checked only for 8 interstitial 3d metals in Si, and were 0.43 eV (16%) from measured ones on average, and mostly too low.", "formation_energies": "They are VASP's, and aren't shifted to our DFT code's, since no repeat in that code gave one. Only one of the host's elements is set by our DFT code's formation energy of the host. VASP's PAW files here are lighter, and on 247 binary compounds such files' formation energies differed from our DFT code's by 2% on average, but by up to 0.6 eV an ion in oxides."}, "values": {"stable_charges": null, "transition_levels": null, "formation_energy_with_fermi_level_at_valence_band_top_eV": null, "formation_energy_with_fermi_level_in_mid_gap_eV": null}}, "HSE06": {"method": {"name": "HSE06 supercell at one k-point, with the atoms relaxed from where r²SCAN+rVV10 left them after a search in PBEsol, and also from where the other hybrid did, and corrected for its size", "program": "Our DFT code, after the semilocal runs in VASP 6.6.1, with our own scripts for the search, the relaxations and the size correction", "known_error": "As it's run here, against 33 measured levels of 4d and 5d metals on a site (21 in Si or Ge), this method was 0.12 eV off on average, or 10% of the gap (32% at worst), and mostly too high, where guessing mid-gap is 26% off. Any that it didn't find in the gap (6) count as at its edge. That passed our mark. For impurities of all sorts it missed our pass mark in Ge, since it lacked over a fifth of the levels and it often mistook the change from one guest to another: 30 levels were 24% of the gap off on average, and mostly too high. The tests of the method as it's run here weren't blind: the calculation, and our rules for which values count, were refined after results on those cases had been seen, though nothing was fitted to them."}, "values": {"stable_charges": null, "transition_levels": null}}, "DD-RSH-CAM": {"method": {"name": "DD-RSH-CAM supercell at one k-point, with the atoms relaxed from where r²SCAN+rVV10 left them after a search in PBEsol, and also from where the other hybrid did, and corrected for its size", "program": "Our DFT code, after the semilocal runs in VASP 6.6.1, with our own scripts for the search, the relaxations and the size correction", "known_error": "As it's run here, against 31 measured levels of 4d and 5d metals on a site (21 in Si or Ge), this method was 0.17 eV off on average, or 13% of the gap (32% at worst), and mostly too high, where guessing mid-gap is 25% off. Any that it didn't find in the gap (6) count as at its edge. That passed our mark. It gave no value for 2 more. For impurities of all sorts it missed our pass mark in Ge, since it lacked over a fifth of the levels and it often mistook the change from one guest to another: 30 levels were 23% of the gap off on average, and mostly too high. The tests of the method as it's run here weren't blind: the calculation, and our rules for which values count, were refined after results on those cases had been seen, though nothing was fitted to them."}, "values": {"stable_charges": null, "transition_levels": null}}}, "explaining_quantities": {"about": "These are for the first supercell, and the charges that came out stable, except those whose energy is only an estimate. Each functional relaxes from the last one's structure, and stops once it's predicted to gain under 8 meV more (16 in r²SCAN, after its first step), so distances may be a few hundredths of an Å off its own minimum, or still the last one's. One k-point can split bonds that should be equal, by as much as 6% for a soft centre in a narrow gap, and so a splitting of that size doesn't show a real distortion. A guest's move off its site may be false too. Orbitals are Kohn–Sham ones at the supercell's one k-point, which misses the band edges, and count from that functional's own valence-band top with no correction for the cell's charge, so they aren't transition levels. The nearest atoms needn't all be bonded.", "host_band_edges_on_r²SCAN+rVV10's_structure_with_the_mean_potentials_aligned": {"r²SCAN+rVV10": {"valence_band_top_eV": 0.0, "conduction_band_bottom_eV": 0.52}, "HSE06": {"valence_band_top_eV": -0.15, "conduction_band_bottom_eV": 0.61}}, "r²SCAN+rVV10": {"moments_and_shares": "within VASP's atomic spheres", "nearest_atoms_of_the_replaced_atom_Å": {"Te": [2.73, 2.83, 2.83, 2.92, 2.92, 3.0]}, "by_charge": {"+1": {"is_settled": false, "nearest_atoms_Å": {"Te": [2.77, 2.77, 2.79, 2.83, 2.84]}, "guest_off_its_site_Å": 0.16, "largest_move_of_a_host_atom_Å": 0.57, "the_cell's_moment_μB": 2, "moment_on_the_guest_μB": 1.92, "highest_filled_orbital": {"eV": -0.02, "percent_on_the_guest": 20}, "lowest_empty_orbital": {"eV": 0.11, "percent_on_the_guest": 38}}, "-1": {"is_settled": false, "nearest_atoms_Å": {"Te": [2.8, 2.8, 2.81, 2.82, 2.84, 2.9]}, "guest_off_its_site_Å": 0.58, "largest_move_of_a_host_atom_Å": 0.66, "the_cell's_moment_μB": 2, "moment_on_the_guest_μB": 1.6, "highest_filled_orbital": {"eV": 0.1, "percent_on_the_guest": 13}, "lowest_empty_orbital": {"eV": 0.71, "percent_on_the_guest": 24}}, "-2": {"is_settled": false, "nearest_atoms_Å": {"Te": [2.84, 2.85, 2.86, 2.88, 2.89, 2.95]}, "guest_off_its_site_Å": 0.65, "largest_move_of_a_host_atom_Å": 0.71, "the_cell's_moment_μB": 1, "moment_on_the_guest_μB": 0.78, "highest_filled_orbital": {"eV": 0.16, "percent_on_the_guest": 21}, "lowest_empty_orbital": {"eV": 0.55, "percent_on_the_guest": 15}}}}, "HSE06": {"moments_and_shares": "Hirshfeld's and Voronoi's, in our DFT code", "nearest_atoms_of_the_replaced_atom_Å": {"Te": [2.7, 2.82, 2.82, 2.91, 2.92, 2.99]}, "by_charge": {"+2": {"is_settled": false, "nearest_atoms_Å": {"Te": [2.77, 2.8, 2.8, 2.81]}, "guest_off_its_site_Å": 0.14, "largest_move_of_a_host_atom_Å": 0.53, "the_cell's_moment_μB": 1, "moment_on_the_guest_μB": 1.8, "highest_filled_orbital": {"eV": -0.13, "percent_on_the_guest": 6}, "lowest_empty_orbital": {"eV": 0.25, "percent_on_the_guest": 12}}, "0": {"is_settled": false, "nearest_atoms_Å": {"Te": [2.78, 2.81, 2.82, 2.83, 2.83]}, "largest_move_of_a_host_atom_Å": 0.57, "the_cell's_moment_μB": 3, "moment_on_the_guest_μB": 2.41, "highest_filled_orbital": {"eV": -0.09, "percent_on_the_guest": 8}, "lowest_empty_orbital": {"eV": 1.05, "percent_on_the_guest": 3}}}}, "DD-RSH-CAM": {"moments_and_shares": "Hirshfeld's and Voronoi's, in our DFT code", "nearest_atoms_of_the_replaced_atom_Å": {"Te": [2.72, 2.82, 2.82, 2.93, 2.93, 2.99]}, "by_charge": {"0": {"is_settled": false, "nearest_atoms_Å": {"Te": [2.79, 2.82, 2.83, 2.83, 2.85]}, "guest_off_its_site_Å": 0.17, "largest_move_of_a_host_atom_Å": 0.51, "the_cell's_moment_μB": 3, "moment_on_the_guest_μB": 2.45, "highest_filled_orbital": {"eV": -0.12, "percent_on_the_guest": 5}, "lowest_empty_orbital": {"eV": 0.9, "percent_on_the_guest": 2}}}}}, "structure": {"host": {"relaxed_in": "r²SCAN+rVV10", "relaxed_by": "our DFT code", "cell": {"a": 14.613, "b": 4.022, "c": 9.989, "beta": 94.73}, "sites": [["As", "4i", 0.1175, 0, 0.4386], ["As", "4i", 0.2951, 0, 0.8586], ["Te", "4i", 0.1283, 0, 0.9679], ["Te", "4i", 0.2785, 0, 0.3361], ["Te", "4i", 0.4653, 0, 0.7121]], "starting_structure": "a measured one from the Crystallography Open Database"}, "defect_in_r²SCAN+rVV10": {"supercell_vectors_Å": [[-0.856, 0.0, 9.952], [7.307, -10.054, 0.024], [7.307, 10.054, 0.024]], "the_16_nearest_atoms_from_the_guest_by_charge_Å": {"+1, not settled": [["Te", 0.89, 1.91, 1.77], ["Te", 2.38, -0.05, -1.41], ["Te", -2.47, -0.03, 1.26], ["Te", -0.97, 1.92, -1.77], ["Te", 0.89, -2.02, 1.77], ["Te", -0.88, -2.05, -1.76], ["As", 1.59, -2.18, -2.76], ["As", -1.58, 1.94, 3.0], ["As", -1.61, -2.09, 2.91], ["As", 1.33, 2.23, -3.08], ["As", -0.15, 4.18, 0.15], ["As", -0.07, -4.2, 0.13], ["As", -2.4, -0.07, -4.11], ["Te", 2.74, -0.04, 4.06], ["Te", -2.63, 3.97, 1.22], ["Te", 2.56, 4.0, -1.41]], "-1, not settled": [["As", 1.09, -1.56, -1.85], ["Te", 2.49, 0.75, -1.04], ["Te", -2.46, 0.19, 1.33], ["Te", -1.51, -1.83, -1.5], ["Te", 0.67, -1.82, 2.05], ["Te", -0.98, 2.12, -1.6], ["Te", 0.69, 2.08, 1.9], ["As", 1.42, 2.58, -2.64], ["As", -0.36, -3.99, 0.49], ["As", -1.83, -1.81, 3.16], ["As", -1.72, 2.11, 3.16], ["As", -0.33, 4.28, 0.35], ["Te", 2.31, -3.85, -0.73], ["As", -2.63, 0.21, -3.9], ["Te", -0.16, 0.16, -4.79], ["Te", 4.37, -1.77, 1.45]], "-2, not settled": [["As", 1.07, -1.48, -1.86], ["As", 1.07, 1.47, -1.87], ["Te", -1.51, 2.02, -1.32], ["Te", -1.51, -2.02, -1.32], ["Te", -2.49, 0.0, 1.41], ["Te", 0.64, -1.9, 2.07], ["Te", 0.64, 1.9, 2.07], ["Te", 2.92, 0.01, -0.4], ["As", -0.36, -4.06, 0.54], ["As", -0.36, 4.07, 0.54], ["As", -1.85, -1.96, 3.22], ["As", -1.85, 1.97, 3.22], ["Te", 2.17, -3.92, -0.89], ["Te", 2.17, 3.93, -0.9], ["As", -2.6, 0.0, -3.78], ["Te", -0.17, 0.0, -4.71]]}}}, "notes": {"on all the methods": ["Charges from +3 to −3 were calculated, in a supercell of 50 atoms whose images lie 10.0 Å apart. There, at one mean-value k-point, away from Γ, VASP relaxed 90 defect structures with PBEsol, and then, with r²SCAN+rVV10, the best at each charge that the defect held. A relaxation stops, often at its first step in the second functional, once it is predicted to gain under 4 meV more in the first or 8 meV in the second (16 after its first step), and that gain is counted. One that runs out of steps may have up to 50 meV left. The size correction (after Kumagai and Oba) uses a static permittivity of 21 to 140 by axis. Each of two sites of As had its own search through the charges. The numbers here are for the site As2, on which the defect costs least in r²SCAN+rVV10, to within 0.05 eV, at a charge of −1.", "The levels on the other site are only for information, and are from r²SCAN+rVV10's energies, counted from HSE06's valence-band top. On As1 it costs 0.52 eV more in mid-gap, and has (+3/+2) at 0.03 eV; (+2/0) at 0.27 eV; (0/−1) at 0.37 eV; (−1/−2) at 0.61 eV.", "Only the nearest neighbours are listed, so longer bonds may be left out.", "An element's sites are numbered in the order in which the structure lists them.", "Every value leaves out spin–orbit coupling, which in r²SCAN+rVV10 narrows the host's gap by 0.14 eV (26%).", "The host was relaxed with its symmetry kept. On a coarser k-mesh that both codes took, VASP's gap with the supercell's PAW files differs from our DFT code's in HSE06 by −0.042 eV (−5.5%), and in DD-RSH-CAM by −0.019 eV (−3.1%). The conduction-band bottom is set by our DFT code's gap, so depths below it from VASP's cells would change by as much against VASP's own.", "DD-RSH-CAM's share of exact exchange comes from the electronic permittivity in r²SCAN, and wasn't made self-consistent. Fitted to the screening in the random-phase approximation on r²SCAN's bands, its inverse range is 1.20 Å⁻¹.", "The search can miss a lower structure. In the quickest 59 settled defects of a random sample, twelve further random starting structures at each charge that they held lowered the least energy at some Fermi level by over 0.1 eV in 8, in r²SCAN's first supercell, and by up to 1.3 eV (26% of that gap). This record's search had no such random structures.", "These energies are the first supercell's alone, at one k-point. ", "To scale any error here, 0.1 eV is 13% of this crystal's gap in HSE06. The tests and other runs of ours that the methods' notes cite mostly used earlier builds of the programs."], "on r²SCAN+rVV10": ["The band edges are HSE06's, by our DFT code, 0.8 eV apart, with the top placed by VASP. Aligned by the mean electrostatic potential, HSE06's valence-band top lies 0.15 eV below r²SCAN+rVV10's, and its conduction-band bottom 0.09 eV above r²SCAN+rVV10's, whose gap is 0.52 eV with the supercell's settings. Unless it is said below, a deep level stays put while those edges move, so its depth changes by that edge's shift.", "The defect's levels aren't settled, since at a charge of +3 a rearrangement reached the far half of the cell. Started from the same rearrangement, the perfect supercell gains nothing that matters in PBEsol, so the rearrangement is the defect's own, and reaches too far for this cell.", "The study goes on without counting those runs of the defect, so none of the numbers below is settled. That leaves no calculated state at a charge of +3, though one there may be stable. It may lie far lower, so any formation energy below may be far too high, and any charge beyond those that were calculated is a guess. As the Fermi level rises through the gap, the defect's charge goes from +1 to −1, then −2. (+1/−1) lies 0.44 eV above the valence-band top and 0.32 eV below the conduction-band bottom. It takes more than one electron at once, but there the charge 0 lies 0.00 eV higher, so near that a negative U isn't shown. (−1/−2) lies 0.69 eV above the valence-band top and 0.07 eV below the conduction-band bottom. At a charge of +1 the hole has a wide orbital made of the band's own states, so that hole's energy is counted from the valence-band top, and moves with it from r²SCAN to HSE06.", "Formation energy, not settled: 0.82 eV with the Fermi level in mid-gap (0.44 eV at the valence-band top and 0.49 eV at the conduction-band bottom), under the conditions of growth that favour the defect most, with chemical potentials, counted from the elements at 0 K, of −0.89 eV for Mo and 0.00 eV for As, in equilibrium with elemental As and solid MoTe₂ from the Materials Project.", "At a charge of −1 the defect can capture a hole from the valence-band top, which frees 0.44 eV. Its luminescence isn't settled, since its levels aren't, so these numbers are only for information. The atoms then move, by 5.6 amu^½ Å in mass-weighted distance, and give 0.19 eV to phonons, so the emission peaks at 0.24 eV. Of that relaxation, 0.03 eV is the correction for the cell's size, mostly for the ions' polarisation beyond it. The motion and its forces are only those within the cell. By the forces that set off that motion, the phonons' mean energy is 12 meV, and so the Huang–Rhys factor is 17. That makes the band 0.11 eV wide at half its height in the cold, and 0.24 eV at 300 K. The two states' parabolas cross 0.08 eV up, which is the classical barrier to capture without light. Any error in HSE06's gap passes into these energies. This capture is at the level (0/−1), 0.44 eV above the valence-band top and 0.32 eV below the conduction-band bottom. That isn't among the levels above, since the state at a charge of 0 misses being stable by 0.00 eV where it comes nearest.", "At a charge of +3 and −1 at least one starting structure didn't settle, or moved atoms too far out for this cell, and is left out. Where Mo has a partly filled d or f shell, its levels are less sure, since r²SCAN misplaces such a shell. That near the conduction-band bottom, and at so high a charge, (−1/−2) may not lie in the gap at all, given the error of the correction for the cell's size.", "These further numbers aren't settled. A state at a charge of +3 isn't counted, since a rearrangement reached the far half of the cell. If it is counted, then by r²SCAN+rVV10's own states, at +3, +2, +1, 0, −1, −2 and −3, (+3/+1) lies 0.20 eV above the valence-band top. A carrier in a wide orbital is counted from its band edge there, and moves with it from r²SCAN to HSE06. The energy of so spread a hole depends on the cell. At its one k-point, the perfect crystal's highest filled level lies 0.14 eV below the valence-band top.", "The chemical potentials rest on energies at 0 K in r²SCAN+rVV10, by our DFT code, of the elements, the host and any competing phases, each relaxed within its symmetry and searched for lower magnetic states in small cells. Those phases were picked from lists of known and predicted crystals by earlier calculations and learned potentials' estimates, so one may have been missed. Unmeasured cells that seem to be only the host with a little of the guest weren't counted."], "on HSE06": ["The defect's levels aren't settled, since at a charge of +3 a rearrangement reached the far half of the cell. Started from the same rearrangement, the perfect supercell gains nothing that matters in PBEsol, so the rearrangement is the defect's own, and reaches too far for this cell. The study goes on without counting those runs of the defect, so none of the numbers below is settled. That leaves no calculated state at a charge of +3, though one there may be stable. It may lie far lower, so any formation energy below may be far too high, and any charge beyond those that were calculated is a guess.", "Our DFT code then relaxed the perfect cell and twelve of the defect's structures in HSE06, on the same lattice but without dispersion forces. The perfect cell's atoms moved by up to 0.03 Å, which gained 0.08 eV, and the defect's structures were given the same moves beforehand. The valence-band top and the gap of 0.73 eV are HSE06's by our DFT code for the crystal's own cell, whose atoms were relaxed likewise, but on a k-mesh and with its symmetry kept. That narrowed the gap by 0.03 eV.", "At each structure's end our DFT code searched for a lower electronic state, with the net spin free. The atoms were held in that search, so it can miss a state that is lower only once they have moved. For the states that count it found none more than 0.03 eV lower.", "At a charge of +1 the defect was also relaxed from the structure and spin that it has in DD-RSH-CAM, which gave the state that counts, whose gain on relaxing is from there. At a charge of −2 the defect was also relaxed from the structure and spin that it has in DD-RSH-CAM, which gave no clearly lower state that it holds tightly.", "As the Fermi level rises through the gap, the defect's charge goes from +2 to 0. (+2/0) lies 0.05 eV above the valence-band top and 0.68 eV below the conduction-band bottom. It takes more than one electron at once (negative U), and there the charge +1 lies 0.12 eV higher.", "Counting from the valence-band top, the study from r²SCAN+rVV10's energies, in HSE06's gap of 0.76 eV on r²SCAN's structure, has (+1/−1) at 0.44 eV; (−1/−2) at 0.69 eV.", "The defect's own relaxation in HSE06 gained 0.03 eV at +2, 0.04 eV at +1, 0.51 eV at 0, 0.03 eV at −1, 0.04 eV at −2 and 0.05 eV at −3. At a charge of +2 a carrier has a wide orbital, which in so small a cell gains up to 0.09 eV too much by exchange with itself, so it may be bound that much less.", "At a charge of +2 the defect can capture an electron from the conduction-band bottom, which frees 0.56 eV. Its luminescence isn't settled, since with the atoms held the charge of +1 came out below its relaxed state, so these numbers are only for information. The relaxation is −0.09 eV within the cell, and −0.07 eV with the correction for its size, which would put the emission's peak at 0.63 eV. This capture is at the level (+2/+1), 0.17 eV above the valence-band top and 0.56 eV below the conduction-band bottom. That isn't among the levels above, since the state at a charge of +1 misses being stable by 0.12 eV where it comes nearest. In that state, with two unpaired electrons and 78% of the atoms' spin on one Mo, it has 1 As at 2.73 Å and 6 Te at 2.78 to 2.85 Å, where As had 6 Te at 2.72 to 2.98 Å, and lies 0.6 Å off the site, and two Te have formed a bond of 2.85 Å.", "At a charge of +3 and −1 at least one starting structure didn't settle, or moved atoms too far out for this cell, and is left out. Where Mo has a partly filled d or f shell, its levels are less sure, since its starting structures and spins come from semilocal functionals, and a hybrid too can misplace such a shell. That near the valence-band top, and at so high a charge, (+2/0) may not lie in the gap at all, given the error of the correction for the cell's size.", "These further numbers aren't settled. Another state at a charge of +1 isn't counted, since a carrier has a wide orbital, which in so small a cell gains too much by exchange with itself. A state at a charge of +3 isn't counted, since a rearrangement reached the far half of the cell before the hybrid's own relaxation. If they are counted, then by HSE06's own states, at +3, +2, +1, 0, −1, −2 and −3, (+2/+1) lies 0.04 eV above the valence-band top, (+1/0) lies 0.06 eV above the valence-band top and the uncounted state at a charge of +3 misses being stable by 0.09 eV. The energy of so spread a hole depends on the cell. At its one k-point, the perfect crystal's highest filled level lies 0.17 eV below the valence-band top, and the hole gains up to 0.09 eV by exchange with itself."], "on DD-RSH-CAM": ["The defect's levels aren't settled, since at a charge of +3 a rearrangement reached the far half of the cell. Started from the same rearrangement, the perfect supercell gains nothing that matters in PBEsol, so the rearrangement is the defect's own, and reaches too far for this cell. The study goes on without counting those runs of the defect, so none of the numbers below is settled. That leaves no calculated state at a charge of +3, though one there may be stable. It may lie far lower, so any formation energy below may be far too high, and any charge beyond those that were calculated is a guess.", "Our DFT code then relaxed the perfect cell and eleven of the defect's structures in DD-RSH-CAM, on the same lattice but without dispersion forces. The perfect cell's atoms moved by up to 0.02 Å, which gained 0.01 eV, and the defect's structures were given the same moves beforehand. The valence-band top and the gap of 0.60 eV are DD-RSH-CAM's by our DFT code for the crystal's own cell, whose atoms were relaxed likewise, but on a k-mesh and with its symmetry kept. That hardly changed the gap. DD-RSH-CAM's share of exact exchange falls from 100% at short range to 3% at long range, which is the inverse of the crystal's electronic permittivity, and is half way between at 0.4 Å.", "At each structure's end our DFT code searched for a lower electronic state, with the net spin free. The atoms were held in that search, so it can miss a state that is lower only once they have moved. At a charge of +1 the state that counts is that search's, with two unpaired electrons, and lies 0.49 eV below the state with no net spin from which the search began, which is part of its gain on relaxing.", "At a charge of −2 the defect was also relaxed from the structure and spin that it has in HSE06, which gave no clearly lower state that it holds tightly.", "The states that are counted give no level in the gap.", "Counting from the valence-band top, the study from r²SCAN+rVV10's energies, in HSE06's gap of 0.8 eV, has (+1/−1) at 0.44 eV; (−1/−2) at 0.69 eV. That puts (+1/−1) 0.32 eV and (−1/−2) 0.07 eV below HSE06's conduction-band bottom.", "In DD-RSH-CAM some of the charge is in a band at a charge of +2, so that state is left out.", "The defect's own relaxation in DD-RSH-CAM gained 0.56 eV at +1, 0.51 eV at 0, 0.03 eV at −1, 0.07 eV at −2 and 0.08 eV at −3.", "At a charge of +3 and −1 at least one starting structure didn't settle, or moved atoms too far out for this cell, and is left out. Where Mo has a partly filled d or f shell, its levels are less sure, since its starting structures and spins come from semilocal functionals, and a hybrid too can misplace such a shell.", "These further numbers aren't settled. A state at a charge of +3 isn't counted, since a rearrangement reached the far half of the cell before the hybrid's own relaxation. If it is counted, then by DD-RSH-CAM's own states, at +3, +2, +1, 0, −1, −2 and −3, the uncounted state at a charge of +3 misses being stable by 0.34 eV."]}, "run_times": ["HSE06 single point, with a search for lower states, in our DFT code, 2 runs (50 atoms): 183 to 911 s each on 8 vCPUs (AMD EPYC, Intel Xeon).", "HSE06 relaxation, with a search for lower states, in our DFT code, 14 runs (50 atoms): 180 to 2,029 s each on 8 vCPUs (AMD EPYC, Intel Xeon).", "HSE06 band edges of the host in our DFT code (10 atoms): 23 s on 16 vCPUs (AMD EPYC).", "HSE06 relaxation of the host's own cell in our DFT code (10 atoms): 131 s on 8 vCPUs (Intel Xeon).", "HSE06 band edges of the host in our DFT code (10 atoms): 117 s on 8 vCPUs (Intel Xeon).", "DD-RSH-CAM single point, with a search for lower states, in our DFT code (50 atoms): 211 s on 8 vCPUs (AMD EPYC).", "DD-RSH-CAM relaxation, with a search for lower states, in our DFT code, 13 runs (50 atoms): 169 to 3,203 s each on 8 vCPUs (AMD EPYC, Intel Xeon).", "DD-RSH-CAM band edges of the host in our DFT code (10 atoms): 25 s on 16 vCPUs (AMD EPYC).", "DD-RSH-CAM relaxation of the host's own cell in our DFT code (10 atoms): 118 s on 8 vCPUs (Intel Xeon).", "DD-RSH-CAM band edges of the host in our DFT code (10 atoms): 53 s on 8 vCPUs (AMD EPYC)."]}